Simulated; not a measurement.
{"formula": "Cu2CoSnS4", "space_group": "I-42m", "property": "the optical frequencies, with the atoms that move in each", "method": {"name": "lattice dynamics at Γ, starting from the crystal as relaxed in vdW-DF3-opt2", "program": "VASP 6.6.1", "run_in": "vdW-DF3-opt2", "as_run": ["VASP calculated the vibrations at Γ from displacements in vdW-DF3-opt2, for the relaxed crystal, in its magnetic order and averaged over that order's domains."], "in_general": "The harmonic frequencies at the zone centre of the primitive cell are calculated in the ground state's own method and magnetic order, for a metal or an insulator. They leave out the longitudinal shift, anharmonicity and the rest of the zone, so they can't show that a crystal is stable. Against 15 or more crystals' measurements, r²SCAN's and HSE06's highest frequency was typically 2 or 3% off, more if soft. Our DFT code gives the force constants, or VASP the forces on displaced atoms, from which our own scripts take them. The scripts impose the crystal's symmetry and the acoustic sum rule, and find the modes.", "caveats": ["The ground state's runs didn't search the filling of the open d or f shell, so a state of lower energy, perhaps with a gap, may have been missed."]}, "notes": ["VASP calculated the vibrations at Γ from displacements in vdW-DF3-opt2, for the relaxed crystal, in its magnetic order and averaged over that order's domains."], "values": {"lowest_optical_vibration_at_Γ_in_cm⁻¹": 77, "highest_vibration_at_Γ_without_the_longitudinal_shift_in_cm⁻¹": 323}, "structure": {"cell": {"a": 5.379, "c": 10.617}, "sites": [["Cu", "4d", 0, 0.5, 0.25], ["Co", "2a", 0, 0, 0], ["Sn", "2b", 0, 0, 0.5], ["S", "8i", 0.229, 0.229, 0.1314]], "relaxed_in": "vdW-DF3-opt2", "starting_structure": "a measured one from the Crystallography Open Database"}, "notes_on_the_results": {"notes": ["Optical vibrations at Γ in cm⁻¹, each with the element that has the largest share of its kinetic energy: 77 (×2, 46% Cu), 85 (89% Cu), 102 (51% Sn), 102 (×2, 50% Cu), 163 (66% Cu), 168 (×2, 48% Cu), 246 (100% S), 262 (×2, 73% S), 277 (100% S), 302 (×2, 83% S), 302 (89% S), 305 (68% S), 306 (100% S), 319 (×2, 74% S), 323 (74% S).", "Each element's frequency in cm⁻¹, if one of its atoms moved in every primitive cell, all in step, with the other atoms held, as a root mean square over sites and directions: Cu 140, Co 201, Sn 150 and S 269. The root mean square of all the frequencies at Γ, with the three acoustic ones as zero, is 221 cm⁻¹."]}, "run_times": {"this_calculation": ["VASP, vdW-DF3-opt2 forces in one displaced cell for Γ phonons, 26 runs (16 atoms, 288 k-points, spin-polarised): 34 to 68 min each on 16 vCPUs, summing to 19 h."]}}